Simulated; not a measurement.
{"formula": "CaLu2O4", "space_group": "Pnma", "property": "point defect", "of": {"defect": "interstitial O"}, "method": {"name": "r²SCAN supercell at one k-point, searched from several starting structures in PBEsol, corrected for its size, and set against HSE06's band edges", "program": "VASP 6.6.1, with our DFT code for the band edges and the permittivity, and pydefect 0.10.1 for the correction", "known_error": "This sort of defect wasn't checked systematically, but donors' levels deeper than 0.1 eV were 0.4 eV from measured ones on average, and anion vacancies' 0.6 eV; formation energies were 0.5 eV off for Schottky and Frenkel pairs, nearly all in halides, and a like calculation of neutral oxygen vacancies was 0.8 eV off."}, "notes": ["Charges from 0 to −2 were calculated, in a supercell of 84 atoms whose images lie 9.7 Å apart. There, at one mean-value k-point, away from Γ, VASP relaxed nine defect structures with PBEsol, and then, with r²SCAN, the best at each charge that the defect held. A relaxation stops, often at its first step in the second functional, once it is predicted to gain under 4 meV more in the first or 8 meV in the second, and that gain is counted. One that runs out of steps may have up to 50 meV left. The size correction (after Kumagai and Oba) uses a static permittivity of 18 to 48 by axis.", "Each charge's spin was chosen at a k-point that splits degenerate levels, and in PBEsol unless another came close there, so a higher one may be the true one. Only its likeliest places were calculated, so a lower one may have been missed. Only the nearest neighbours are listed, so longer bonds may be left out.", "The remaining notes are on the crystal's structure and ground state.", "The gap in r²SCAN is typically 20 to 30% too narrow, by our tests."], "caution": "Some of these results are doubtful; see the notes after them.", "values": {"stable_charges": null, "transition_levels": null, "formation_energy_with_fermi_level_at_valence_band_top_eV": null, "formation_energy_with_fermi_level_in_mid_gap_eV": null}, "structure": {"cell": {"a": 9.692, "b": 3.285, "c": 11.549}, "sites": [["Ca", "4c", 0.2454, 0.25, 0.1489], ["Lu", "4c", 0.0769, 0.25, 0.8895], ["Lu", "4c", 0.0786, 0.25, 0.3876], ["O", "4c", 0.0781, 0.25, 0.5801], ["O", "4c", 0.2866, 0.25, 0.8185], ["O", "4c", 0.3685, 0.25, 0.5214], ["O", "4c", 0.491, 0.25, 0.2858]], "relaxed_in": "r²SCAN", "starting_structure": "a measured one from the Crystallography Open Database"}, "ground_state": {"method": "r²SCAN", "program": "our DFT code", "energy_above_hull_meV_per_atom": 32, "magnetic_order": "none"}, "notes_on_the_results": {"notes": ["The band edges are HSE06's, by our DFT code, 5.3 eV apart. Aligned by the mean electrostatic potential, HSE06's valence-band top lies 0.94 eV below r²SCAN's, and its conduction-band bottom 0.35 eV above r²SCAN's, whose gap is 4.05 eV with the supercell's settings. Unless it is said below, a deep level stays put while those edges move, so its depth changes by that edge's shift.", "The defect's levels aren't settled, since r²SCAN puts Lu's 4f levels so high that they make much of the valence-band top, and would take a hole that belongs elsewhere.", "What follows is what came out all the same, and none of it is settled. As the Fermi level rises through the gap, the defect's charge goes from 0 to −1, then −2. (0/−1) lies 1.90 eV above the valence-band top and 3.44 eV below the conduction-band bottom. (−1/−2) lies 2.19 eV above the valence-band top and 3.15 eV below the conduction-band bottom.", "At a charge of −2, it has 1 Ca at 2.13 Å, 3 Lu at 2.13 to 2.18 Å and 3 O at 2.35 to 2.56 Å. At a charge of −1, with one unpaired electron and 87% of the atoms' spin on two O, it has 1 O at 2.04 Å, 3 Lu at 2.15 to 2.19 Å and 1 Ca at 2.28 Å. At a charge of 0, it has 1 O at 1.51 Å.", "Formation energy, not settled: 0.84 eV with the Fermi level in mid-gap (2.09 eV at the valence-band top and −4.51 eV at the conduction-band bottom), under the conditions of growth that favour the defect most, with a chemical potential, counted from the element at 0 K, of −1.10 eV for O, in equilibrium with O₂ gas at 1000 K and 1 bar. Under the conditions that favour it least, it costs 5.33 eV more. Where the energy is below zero, the defect would form until it had moved the Fermi level. These energies put the crystal 32 meV per atom above its competing phases of other formulas, so it is taken as level with them, which narrows the chemical potentials' range or fixes them.", "At a charge of −1 the defect can capture an electron from the conduction-band bottom, which frees 3.15 eV. Its luminescence isn't settled, since its levels aren't, so these numbers are only for information. The atoms then move, by 3.9 amu^½ Å in mass-weighted distance, and give 1.58 eV to phonons, so the emission peaks at 1.57 eV. Of that relaxation, 0.36 eV is the correction for the cell's size, mostly for the ions' polarisation beyond it. The motion and its forces are only those within the cell. By the forces that set off that motion, the phonons' mean energy is 73 meV, and so the Huang–Rhys factor is 22. That makes the band 0.80 eV wide at half its height in the cold, and 0.85 eV at 300 K. The two states' parabolas cross 0.39 eV up, which is the classical barrier to capture without light. Any error in HSE06's gap passes into these energies.", "No run was made at a positive charge, since the search stops where PBEsol shows no level of the defect's own for more holes, so such a state isn't ruled out."]}, "run_times": {"this_property": ["Our DFT code, r²SCAN single point (28 atoms, 24 k-points): 21 s on 4 vCPUs (Intel Xeon 6975P-C).", "Our DFT code, HSE06 single point (28 atoms, 12 k-points): 70 s on 16 vCPUs (Intel Xeon).", "Our DFT code, r²SCAN single point with band energies (28 atoms, 81 k-points, bands at 4 k-points): 30 s on 4 vCPUs (Intel Xeon 6975P-C).", "Our DFT code, r²SCAN DFPT Γ-point phonons, permittivity and Born charges with their ground state (28 atoms, 24 k-points, further k-points of its own for the field's response): 1.8 min on 16 vCPUs (AMD EPYC).", "pydefect, finite-size charge corrections, 8 runs: 2 s each on 4 vCPUs, summing to 16 s.", "Its runs, timed or not, include those on the perfect crystal, and any on an element, but not those behind its hull of competing phases."]}}